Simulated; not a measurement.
{"formula": "AgScSnSe3", "space_group": "Pnma", "property": "orbital make-up of the electronic states", "method": {"name": "r²SCAN+rVV10, with Löwdin's projections of the states", "program": "our DFT code", "known_error": "In our tests on 61 crystals, our DFT code and VASP agreed within 0.05 eV on a centre and 1 point on a share nine times in ten, but another choice of orbitals often changes a share by 10 to 60% of itself, and typically moves a centre by 0.1 eV, or by 0.3 for an early metal's d and 0.7 for a metal's p."}, "notes": ["Our DFT code projects the states on free atoms' orbitals, made orthogonal by Löwdin's method, and our own script averages over energy, so counts and shares are approximate.", "A shell's centre is the mean energy of the middle 80% of its filled states, over all its element's atoms, and its marks are the means around their 10% and 90% points. Its count includes its share of the bonds, so a formally empty shell has one too.", "Energies are from the valence-band top, and states are counted down to −12 eV, or −17 for Sc 3d, Sn 5s, Sn 5p and Se 4p. A shell may have gaps between its marks, so its centre is a mean and needn't be a level. Weight in a distant band can pull a mark far out, and the centre too.", "The shares of the highest filled and the lowest empty state are means over any states that are degenerate with them. Those within 0.3 eV can differ, since a flatter band nearby can outweigh that state.", "The rest of the states lies in shells that aren't named, such as most elements' outer s, or in no orbital, as between the atoms. Most metals' empty p shells aren't projected on, so their neighbours' counts and shares take in part of that weight.", "The d shell of Sc is wide enough to take in part of the neighbours' states, so its weight in the filled states can be too high.", "These states are calculated without spin–orbit coupling, which would split Se 4p and Sn 5p.", "The remaining notes are on the crystal's structure and ground state.", "r²SCAN+rVV10 puts Cu's and Ag's filled d levels too high, so such a compound's gap is typically 0.6 to 1.1 eV too narrow, and can close."], "values": {"filled_shells": {"Ag 4d": {"electrons_per_atom": 9.8, "centre_eV": -4.06, "lower_mark_eV": -4.9, "upper_mark_eV": -2.6}, "Sc 3d": {"electrons_per_atom": 1.6, "centre_eV": null, "lower_mark_eV": null, "upper_mark_eV": -0.8}, "Sn 5s": {"electrons_per_atom": 1.7, "centre_eV": -6.25, "lower_mark_eV": -9.7, "upper_mark_eV": -0.9}, "Sn 5p": {"electrons_per_atom": 2.0, "centre_eV": null, "lower_mark_eV": null, "upper_mark_eV": -0.9}, "Se 4p": {"electrons_per_atom": 4.7, "centre_eV": -2.77, "lower_mark_eV": -5.2, "upper_mark_eV": -1.0}}, "shares_within_0.3_eV_of_the_valence_band_top_percent": {"Se 4p": 52, "Ag 4d": 13, "Sc 3d": 13, "Sn 5s": 9, "Sn 5p": 8, "the rest": 5}, "shares_within_0.3_eV_of_the_conduction_band_bottom_percent": {"Sn 5p": 29, "Sc 3d": 27, "Se 4p": 22, "Ag 4d": 3, "Sn 5s": 2, "the rest": 18}, "shares_of_the_highest_filled_state_percent": {"Se 4p": 51, "Sc 3d": 17, "Ag 4d": 12, "Sn 5p": 8, "Sn 5s": 7, "the rest": 5}, "shares_of_the_lowest_empty_state_percent": {"Sn 5p": 33, "Sc 3d": 24, "Se 4p": 24, "Ag 4d": 3, "the rest": 17}}, "structure": {"cell": {"a": 12.485, "b": 3.839, "c": 12.303}, "sites": [["Ag", "4c", 0.1932, 0.25, 0.0984], ["Sc", "4c", 0.4843, 0.25, 0.8537], ["Sn", "4c", 0.3236, 0.25, 0.4152], ["Se", "4c", 0.0101, 0.25, 0.1937], ["Se", "4c", 0.2679, 0.25, 0.7894], ["Se", "4c", 0.3953, 0.25, 0.0528]], "relaxed_in": "r²SCAN+rVV10", "starting_structure": "a calculated one from the Open Quantum Materials Database"}, "ground_state": {"method": "r²SCAN+rVV10", "program": "our DFT code", "energy_above_hull_meV_per_atom": 87, "magnetic_order": "none"}, "notes_on_the_results": {"notes": ["Part of Sc 3d lies far down, among the s bands, which pull its lower mark down to −8.6 eV, and can pull its centre too, which comes out at −2.56 eV, so neither is given as a value.", "Part of Sn 5p lies far down, among the s bands, which pull its lower mark down to −11.1 eV, and can pull its centre too, which comes out at −3.78 eV, so neither is given as a value."]}, "run_times": {"this_property": ["Our DFT code, r²SCAN+rVV10 single point with density of states (24 atoms, 72 k-points, 375-point k-mesh for the density of states): 2.3 min on 16 vCPUs (Intel Xeon)."]}}